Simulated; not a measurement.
{"formula": "RuAlSi", "space_group": "P-1", "property": "Bader charges", "method": {"name": "r²SCAN, with Bader's analysis of the density", "program": "our DFT code", "known_error": "In our tests on over 100 crystals, our DFT code's and VASP's mean charges of an element differed by 0.01 e in the median, and by about 0.3 e at most, in perchlorates, where our DFT code's match a calculation with all the electrons."}, "notes": ["A Bader charge is not an oxidation state: in a salt it's usually smaller, and in an alloy it also counts how the atoms share the space.", "Our own script averages the atoms' charges, and gives any maximum of the density on a bond between two like atoms of a non-metal or metalloid to those atoms.", "Electrons between the atoms, as in an electride, count as an atom's unless the density has a maximum there."], "structure": {"cell": {"a": 4.481, "b": 4.5, "c": 4.554, "alpha": 94.29, "beta": 94.62, "gamma": 119.48}, "sites": [["Ru", "2i", 0.2228, 0.2159, 0.2737], ["Al", "2i", 0.1148, 0.4443, 0.7608], ["Si", "2i", 0.4322, 0.1142, 0.7583]], "relaxed_in": "r²SCAN", "starting_structure": "a calculated one from the Alexandria database"}, "values": {"mean_charges_e": {"Ru": -1.84, "Al": 2.01, "Si": -0.17}, "mean_basin_volumes_Å3": {"Ru": 20.4, "Al": 5.3, "Si": 13.8}}, "ground_state": {"method": "r²SCAN", "program": "our DFT code", "energy_above_hull_meV_per_atom": 101, "magnetic_order": "none"}, "run_times": {"this_property": ["Our DFT code, r²SCAN single point with Bader charges (6 atoms, 11×11×11 k-mesh): 14 s on 16 vCPUs (AMD EPYC)."]}}